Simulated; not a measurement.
{"formula": "AcNiF6", "space_group": "C2/m", "property": "effective masses", "method": {"name": "r²SCAN+U without spin–orbit coupling or phonons, as the bare bands' conductivity masses, averaged over each edge's carriers at 300 K", "program": "The DFT code and BoltzTraP2 26.3.1", "known_error": "We have no test on magnets, whose masses depend strongly on the functional and the U."}, "notes": ["A carrier's mass is the harmonic mean over directions.", "The distance to the next band is the least at one k-point, among the states within 0.1 eV of the edge.", "A density-of-states mass is that of one band with both spins which would hold as many carriers.", "The moments are held in their order, which a real crystal may have lost at 300 K. Another order, even of nearly the same energy, can halve or double a heavy mass.", "Values are capped at 50 mₑ. A heavier mass is only rough, and the interpolation's noise can make it far too light.", "These masses can depend strongly on the U, and with the same U two codes differed by a quarter in one of our tests. Real carriers in such a crystal may hop as small polarons, which are left out.", "Coordinates of k are in the reciprocal axes of the conventional cell.", "The remaining notes are on the crystal's structure and ground state.", "In our tests on five chlorides and bromides, the gap in r²SCAN with a U was up to 1.5 eV too narrow. We have tested no fluoride, whose gap may be several eV too narrow.", "r²SCAN+U can choose the wrong magnetic order, or give one to a crystal that really has none.", "With a U, an order of the d orbitals can distort a crystal far more than it really does."], "caution": "Some of these results are doubtful; see the notes after them.", "structure": {"cell": {"a": 5.969, "b": 7.012, "c": 4.939, "beta": 102.94}, "sites": [["Ni", "2a", 0, 0, 0], ["Ac", "2d", 0, 0.5, 0.5], ["F", "4i", 0.2841, 0, 0.9457], ["F", "8j", 0.1084, 0.1817, 0.2872]], "relaxed_in": "r²SCAN+U (U = 2.4 eV on Ni)", "starting_structure": "a calculated one from the Open Quantum Materials Database"}, "values": {"electron_mass_mₑ": 1.9, "electron_masses_by_direction_mₑ": {"at 2° from a": 1.0, "at 2° from the normal to the ab plane": 3.0, "along b": 4.2}, "electron_density_of_states_mass_mₑ": 1.3, "effective_density_of_conduction_states_at_300_K_per_cm3": 3.7e+19, "conduction_bottom_at": "Γ", "distance_to_the_next_conduction_band_of_its_spin_eV": "over 5", "distance_to_the_conduction_bottom_of_the_other_spin_eV": 1.48, "hole_mass_mₑ": 1.9, "hole_masses_by_direction_mₑ": {"at 20° from the normal to the ab plane": 1.1, "along b": 1.6, "at 20° from a": "over 50"}, "hole_density_of_states_mass_mₑ": 2.8, "effective_density_of_valence_states_at_300_K_per_cm3": 1.2e+20, "valence_top_at": "zone-boundary point k = (0, 0, 0.5)", "distance_to_the_next_valence_band_of_its_spin_eV": 0.99, "distance_to_the_valence_top_of_the_other_spin_eV": 0.91}, "ground_state": {"method": "r²SCAN+U", "program": "dft", "energy_above_hull_meV_per_atom": 0, "magnetic_order": "ferromagnetic", "kind_of_order_is_decided_in_this_method": false}, "notes_on_the_results": {"notes": ["Electrons, whose edge lies at Γ: 1.00 mₑ at 2° from a, 2.99 at 2° from the normal to the ab plane and 4.15 along b, with a harmonic mean of 1.91. Their density-of-states mass, that of one band with both spins which would hold as many carriers as all their valleys do, is 1.30 mₑ. At the edge's own wavevector, the next band of its spin lies 6.69 eV higher. Among the states within 0.1 eV of the edge, that vertical distance is no smaller. The other spin's edge lies about 1.48 eV higher.", "Holes, whose edge lies at the zone-boundary point k = (0, 0, 0.5): 1.09 mₑ at 20° from the normal to the ab plane, 1.55 along b and 100 at 20° from a, with a harmonic mean of 1.91. Their density-of-states mass, that of one band with both spins which would hold as many carriers as all their valleys do, is 2.82 mₑ. At the edge's own wavevector, the next band of its spin lies 1.29 eV lower. Among the states within 0.1 eV of the edge, that vertical distance falls to about 0.99 eV. The other spin's edge lies about 0.91 eV lower.", "The gap of these bands, 0.85 eV, is well under HSE06's, 2.66, but HSE06 can overstate the gaps of such compounds, so either may be the nearer.", "The remaining notes are on the crystal's structure and ground state.", "The crystal's relaxation began in space group R-3m with 8 atoms in the primitive cell, and didn't keep that symmetry.", "The magnetic order is undecided, since the lowest states are too close to rank with confidence."]}, "run_times": {"this_property": ["r²SCAN+U single point with band energies, 5 runs (8 atoms, 360 k-points, spin-polarised): from 46 s to 61 s (both of those: bands at 320 k-points) on 16 vCPUs (Intel Xeon), summing to 4.5 min.", "BoltzTraP2, band interpolation and Boltzmann transport (8 atoms, 2 bands, 670 irreducible k-points): 11 s on 4 vCPUs (AMD EPYC).", "Together these used 74 vCPU-minutes."]}}